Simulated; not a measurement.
{"formula": "K3CrPu2Se6", "space_group": "C2/m", "property": "effective masses", "method": {"name": "r²SCAN+rVV10 without spin–orbit coupling or phonons, as the bare bands' conductivity masses, averaged over each edge's carriers at 300 K", "program": "The DFT code and BoltzTraP2 26.3.1", "known_error": "We have no test on magnets or on f bands, whose masses depend strongly on the functional."}, "notes": ["A carrier's mass is the harmonic mean over directions.", "The distance to the next band is the least at one k-point, among the states within 0.1 eV of the edge.", "A density-of-states mass is that of one band with both spins which would hold as many carriers.", "The moments are held in their order, which a real crystal may have lost at 300 K. Another order, even of nearly the same energy, can halve or double a heavy mass.", "In reality an actinide's 5f bands are much changed by spin–orbit coupling and by correlation, which are left out, so the figures for any edge that is made of them are only a rough guide.", "Coordinates of k are in the reciprocal axes of the conventional cell.", "The remaining notes are on the crystal's structure and ground state.", "A partly filled 5f shell has several states in r²SCAN, and a calculation can end in one that is up to 0.1 eV per atom above the lowest, with another gap and another ranking of the magnetic orders.", "r²SCAN puts the filled 5f levels of plutonium too high and the empty ones too low, so the real gap may be much wider than r²SCAN's.", "r²SCAN+rVV10 can choose the wrong magnetic order, or give one to a crystal that really has none."], "caution": "Some of these results are doubtful; see the notes after them.", "values": {"electron_mass_mₑ": 2.7, "electron_masses_by_direction_mₑ": {"along b": 1.8, "at 7° from a": 2.2, "at 7° from the normal to the ab plane": 9.7}, "electron_density_of_states_mass_mₑ": 3.6, "effective_density_of_conduction_states_at_300_K_per_cm3": 1.7e+20, "conduction_bottom_at": "zone-boundary point k = (0, 1, 0.5)", "distance_to_the_next_conduction_band_of_its_spin_eV": 0.0, "distance_to_the_conduction_bottom_of_the_other_spin_eV": 1.1, "hole_mass_mₑ": 0.72, "hole_masses_by_direction_mₑ": {"along b": 0.36, "at 4° from a": 0.76, "at 4° from the normal to the ab plane": 9.3}, "hole_density_of_states_mass_mₑ": 0.67, "effective_density_of_valence_states_at_300_K_per_cm3": 1.4e+19, "valence_top_at": "Γ", "distance_to_the_next_valence_band_of_its_spin_eV": 0.2, "distance_to_the_valence_top_of_the_other_spin_eV": 1.26}, "structure": {"cell": {"a": 7.119, "b": 12.531, "c": 7.873, "beta": 107.98}, "sites": [["K", "2a", 0, 0, 0], ["K", "4g", 0, 0.3268, 0], ["Cr", "2d", 0, 0.5, 0.5], ["Pu", "4h", 0, 0.1651, 0.5], ["Se", "4i", 0.2621, 0, 0.7033], ["Se", "8j", 0.2186, 0.3476, 0.6987]], "relaxed_in": "r²SCAN+rVV10", "starting_structure": "a calculated one from the Alexandria database"}, "ground_state": {"method": "r²SCAN+rVV10", "program": "dft", "energy_above_hull_meV_per_atom": 49, "magnetic_order": "ferromagnetic"}, "notes_on_the_results": {"notes": ["HSE06 puts the conduction bottom near k = (0.53, 0, −0.41), so the electrons' masses may differ from these.", "The gap of these bands, 0.35 eV, is well under HSE06's, 1.24, so their edges may be other states than the real ones, or have other shapes.", "The real crystal may be a metal, without these band edges.", "The remaining notes are on the crystal's structure and ground state.", "The ground state's moments on plutonium are the spins alone, without the orbital moments that spin–orbit coupling brings. The real moments on plutonium, and their order, may be quite different, or they may vanish.", "A further run with spin–orbit coupling ended with markedly other moments than the ground state's, which may or may not be the coupling's doing."]}, "run_times": {"this_property": ["r²SCAN+rVV10 single point with band energies, 7 runs (12 atoms, 192 k-points, spin-polarised): from 2.0 min (bands at 1 k-point) to 6.7 min (bands at 290 k-points) on 16 vCPUs (Intel Xeon), summing to 29 min.", "BoltzTraP2, band interpolation and Boltzmann transport (12 atoms, 9 bands, 714 irreducible k-points): 38 s on 4 vCPUs (AMD EPYC).", "Together these used 7.8 vCPU-hours."]}}